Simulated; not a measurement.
{"what": "Modifying a surface, as before an etch: added HCl, on a rearranged form of hydroxylated α-Al₂O₃(1-102), with terminal OH and bridging OH", "coverage": "4 HCl molecules in the cell, which is 3.3 per nm², or 4/5 for each (1×1) cell of the unreconstructed face", "series": "The coverage changes, through 1, 2, 4, 6 and 8 in the cell.", "method": "Plane-wave PAW DFT in our DFT code, with a smooth cutoff centred on 570 eV, a Γ-centred 2×2 mesh, a dipole correction, and Gaussian smearing of 0.02 eV, extrapolated to zero. Slabs and gases were relaxed in r²SCAN+rVV10. RPBE, rev-vdW-DF2 and HSE06 are single points on the r²SCAN+rVV10 structures and lattice, and of those only rev-vdW-DF2 has dispersion. The cell keeps the untreated lattice, so a modified layer can be strained. Energies have no zero-point, thermal or spin–orbit terms, and none is a barrier. Each slab's energy had a search for lower electronic states, spin-polarised ones included (a lighter one in HSE06). Each gas is the lowest of a few shapes, in each functional's own lowest spin, which needn't be the measured ground state.", "starting_surface": "Al₆₀H₂₀O₁₀₀, over 121.7 Å². The slab was cut from the bulk crystal, with 3 layers of five planes, of which the lowest is held. Water was split on it, at places that were sought with the learned potential PET-MAD and ranked in r²SCAN+rVV10. Its back has the same ending, which is held too. All that, and any count in its name, describes the surface as it was first made. A further search with nothing added, on learned potentials and then in DFT, found a rearranged form, which is the start here. Its energy against the first, in eV a cell, is -0.35 in r²SCAN+rVV10, +0.01 in RPBE and -0.27 in rev-vdW-DF2. Back bonds broken: none. New ones: none. It has 4 fewer OH and 2 more H₂O. A real surface needn't have this form.", "search": "Basin hopping with short anneals, on the learned potentials PET-MAD-XS and PET-MAD-S (1.6), which have no spin, tried 6,965 structures, with the added atoms on the surface, in its bonds and beneath it. The lowest from a search that began on the surface as it was first made was a start and a candidate too. The lowest structures at a lower coverage (repeated at other sites), at a neighbouring coverage (after a further search) and with other added elements were also tried here, first on a learned potential. The surface's own atoms could move, but none was added or lost. A structure didn't count if a molecule had come off (but for a hydride that hydrogen bonds hold), if two like added atoms had bonded, if one lay among the held atoms, or if it stood over 6 Å above the starting top. DFT calculated 17 of them and relaxed 14, with PET-MAD-S choosing the optimiser's steps. The lowest in this cell needn't be the real surface's form, nor one that it can reach.", "known_errors": "This surface's values haven't been checked against measurements. On elemental metals, r²SCAN+rVV10 overbound 14 measured adatoms by a mean 12% of their bonds (0.41 eV), and RPBE erred by 5%. Against nine measured enthalpies of reactions among main-group gases, the bare electronic energies were off by a mean 2% (0.16 eV) in r²SCAN+rVV10, 8% in RPBE, 5% in rev-vdW-DF2 and 2% in HSE06. Against four of tungsten's fluorides, which also lack spin–orbit coupling, r²SCAN+rVV10 overbound by a mean 7% (0.9 eV). Removal energies haven't been checked against measurements, and aren't etch rates. They can jump by several eV between coverages, with how well the hole heals. Of about 1,600 whose remaining atoms another calculation also reached, a fifth were over 10% lower with the rest in its lowest known form. RPBE's removal energies can be far below the others'. In one test each on Si, TiN and HfO₂, relaxing the slabs in RPBE at its own volume raised them by 1, 5 and 19% (up to 0.65 eV), which closed under a fifth of that difference. A second search, twice as hard and from another seed, ended over 0.05 eV a cell above or below the first in 3 of 78 plain overlayers, and in 33 of 76 rebuilt layers. Those 33 differed by a median 3% of the mean reaction energy (0.04 eV), and four by over 10%. On the same structures and one k-point, VASP differed from our DFT code by a mean 0.7% in both 173 reaction energies (0.01 eV) and 100 removal energies (0.03 eV).", "lowest_structure_in_r²SCAN+rVV10": "The added atoms lie on the surface, and break none of its back bonds. Still whole: 0 of the 4 HCl.", "reaction_energies_eV (negative is downhill)": [{"reaction": "HCl(g) → HCl(surface, split or whole)", "mean_from_the_starting_surface": {"r²SCAN+rVV10": -2.07, "RPBE": -1.24, "rev-vdW-DF2": -1.84, "HSE06": -1.73}, "methods_on_its_sign": "they agree", "mean_from_2_to_4_in_the_cell": {"r²SCAN+rVV10": -1.96, "RPBE": -1.02, "rev-vdW-DF2": -1.72, "HSE06": -1.56}}], "taking_off_an_atom": {"about": "The energy to take one atom of the surface into the gas, alone or with ligands from within 5 Å. PET-MAD-S ranked up to 12 unlike atoms that have enough within that reach, mostly with only their own and the nearest others, and DFT relaxed what the easiest of those left behind. That had no further search, so each value is an upper bound on its reaction's energy in this cell. A lone atom was taken from a modified site. Bonds and moves are net changes, since a like atom can drop into the hole. Only these products were tried.", "from_this_surface": [{"leaves_as": "AlCl₃(g)", "its_unpaired_electrons_in_r²SCAN+rVV10": 0, "energy_eV": {"r²SCAN+rVV10": 5.49, "RPBE": 3.04, "rev-vdW-DF2": 4.99, "HSE06": 4.37}, "methods_on_the_sign": "they agree", "bonds_cut": {"Al–O": 5, "Al–Cl": 2}, "its_ligands": "It had 1 of its 3 ligands, and took 2 from other atoms.", "atoms_tried": 5, "largest_move_of_the_rest_Å": 1.42}, {"leaves_as": "H₂O(g)", "its_unpaired_electrons_in_r²SCAN+rVV10": 0, "energy_eV": {"r²SCAN+rVV10": 2.01, "RPBE": 1.09, "rev-vdW-DF2": 1.76, "HSE06": 1.67}, "methods_on_the_sign": "they agree", "bonds_cut": {"Al–O": 1}, "net_bonds_gained_by_the_rest": {"O–H": 1}, "its_ligands": "It had 2 of its 2 ligands already.", "atoms_tried": 12, "largest_move_of_the_rest_Å": 0.35, "with_the_rest_in_its_lowest_known_form": {"about": "Another calculation reached a lower structure of the remaining atoms, by taking H₂O off the surface with added HCl (4 in the cell), in another structure of that surface. Getting there from this one may take several hops, which weren't calculated.", "energy_eV": {"r²SCAN+rVV10": 1.85, "RPBE": 0.81, "rev-vdW-DF2": 1.65, "HSE06": 1.41}}}]}, "the_modified_layer": {"about": "All in r²SCAN+rVV10, as means over each group. For the surface's own atoms, two numbers are the values before and after the modification. Bonds are judged by distance. A back bond joins two of the starting surface's atoms, other than H and terminal groups, and counts as broken once it's 25% longer or another atom has gone into it. ICOHP (more negative for a stronger covalent bond, and not a bond energy) and the bond order ICOBI come from our DFT code's own, still provisional projection, and compare only between bonds of the same elements. Bader's charges are left out where their basins are in doubt. Löwdin's depend on the projection, and show only trends.", "added_atoms": [{"atoms": "4 Cl, bonded to 1 Al", "height_over_those_Å": 2.1, "Bader_charge_e": -0.81, "Löwdin_charge_e": -0.35, "Cl–Al": {"length_Å": 2.261, "ICOHP_eV": -5.83, "ICOBI": 0.63}}, {"atoms": "4 H, bonded to 1 O", "height_over_those_Å": 0.77, "Bader_charge_e": 0.62, "Löwdin_charge_e": 0.4, "H–O": {"length_Å": 0.979, "ICOHP_eV": -8.88, "ICOBI": 0.74}}], "lowest_and_highest_added_atom_over_the_starting_top_Å": [-1.38, -0.23], "mean_distance_to_the_nearest_like_added_atom_Å": {"H": 3.49, "Cl": 3.86}, "the_surface's_atoms": [{"atoms": "4 Al, bonded to 1 Cl of the added atoms", "rise_Å": 0.22, "Bader_charge_e": [2.58, 2.58], "change_of_Löwdin_charge_e": -0.16, "back_bonds_an_atom": {"before": 5.0, "kept": 5.0}, "kept_back_bonds": {"to": "O", "length_Å": [1.861, 1.93], "ICOHP_eV": [-5.12, -4.39], "ICOBI": [0.462, 0.383]}}, {"atoms": "4 O, bonded to 1 H of the added atoms", "rise_Å": 0.03, "Bader_charge_e": [-1.71, -1.53], "change_of_Löwdin_charge_e": 0.16, "back_bonds_an_atom": {"before": 3.0, "kept": 3.0}, "kept_back_bonds": {"to": "Al", "length_Å": [1.841, 1.955], "ICOHP_eV": [-5.57, -4.07], "ICOBI": [0.497, 0.338]}}], "broken_back_bonds_in_the_cell": 0}, "levels_eV": {"about": "The edges are the highest filled and lowest empty levels on the mesh, from the vacuum over the top face. The whole slab's are often states of its untreated back, so the upper half's take only levels with a third or more of their weight above about the starting slab's middle, and can jump by 1 eV or more as a level crosses that share. They are a thin slab's, which may be surface states, and aren't the bulk's ionisation energy or electron affinity.", "edges": {"r²SCAN+rVV10": {"before": {"whole_slab": [-6.41, -1.4], "upper_half": [-6.41, -1.4]}, "after": {"whole_slab": [-7.59, -2.54], "upper_half": [-7.59, -1.74]}}, "HSE06": {"before": {"whole_slab": [-7.22, -1.23], "upper_half": [-7.22, -1.23]}, "after": {"whole_slab": [-8.35, -2.42], "upper_half": [-8.35, -1.54]}}}, "rise_of_the_vacuum_level_over_the_held_atoms'_potential": {"r²SCAN+rVV10": 1.23, "RPBE": 1.22, "rev-vdW-DF2": 1.15, "HSE06": 1.28}}, "other_structures": {"others_that_r²SCAN+rVV10_relaxed_to_within_0.01_to_0.2_eV_a_cell": 6, "some_with_other_sites_or_bonds (which needn't be the next lowest)": [{"r²SCAN+rVV10_energy_above_this_one_eV_a_cell": 0.91, "added_atoms": "4 Cl bonded to 1 Al; 4 H bonded to 1 O. Broken bonds of the surface's own: 3."}]}, "structure": {"about": "Relaxed in r²SCAN+rVV10, in Cartesian Å, and without its 115 deepest atoms.", "cell": [[10.798, 0.0, 0.0], [0.674, 11.272, 0.0], [0.0, 0.0, 33.0]], "added": ["Cl 8.70 9.74 15.06", "Cl 1.78 4.78 15.04", "Cl 3.89 0.40 14.95", "Cl 2.42 8.03 14.92", "H 10.60 9.05 13.93", "H 2.51 10.48 13.93", "H 4.04 6.88 13.93", "H 5.68 0.03 13.91"], "others": ["H 10.48 11.14 15.17", "H 5.55 2.13 15.15", "H 8.17 7.59 15.02", "H 0.31 3.39 14.94", "H 6.38 4.45 14.87", "H 10.42 1.90 14.76", "H 7.21 5.97 14.72", "O 8.30 6.71 14.65", "O 10.32 2.91 14.60", "O 6.28 5.38 14.57", "O 10.23 0.44 14.52", "O 5.91 2.73 14.49", "H 11.00 6.00 13.99", "H 8.55 1.40 13.88", "H 4.50 3.66 13.88", "O 10.77 6.58 13.24", "O 6.33 0.19 13.18", "O 4.16 4.28 13.17", "O 11.18 9.21 13.17", "O 8.29 2.00 13.15", "O 2.35 11.00 13.13", "O 4.61 6.96 13.13", "O 2.17 2.42 13.08", "O 6.52 8.81 13.08", "O 8.79 4.68 13.05", "Al 8.86 6.50 12.97", "Al 2.29 4.24 12.92", "Al 8.01 9.88 12.91", "Al 6.44 2.14 12.90", "Al 3.18 0.99 12.88", "Al 11.29 11.16 12.87", "Al 1.52 7.72 12.87", "Al 9.80 3.26 12.85", "Al 5.71 5.44 12.84", "Al 4.84 8.84 12.62", "O 2.23 6.06 12.21", "O 8.83 8.29 12.20", "O 9.52 10.81 12.16", "O 0.53 4.09 12.16", "O 4.70 1.80 12.13", "O 4.63 10.58 12.12", "O 10.55 1.56 12.12", "O 6.39 3.81 12.10", "O 2.99 8.58 12.10", "O 7.13 6.32 12.09", "Al 1.29 2.37 11.43", "Al 7.04 8.02 11.41", "Al 7.94 4.63 11.41", "Al 10.28 9.13 11.39", "Al 0.39 5.76 11.39", "Al 5.47 0.13 11.37", "Al 8.74 1.25 11.36", "Al 4.57 3.50 11.36", "Al 2.80 10.28 11.35", "Al 3.68 6.84 11.35", "O 0.62 7.68 11.08", "O 0.97 10.36 11.06", "O 6.93 1.35 11.05", "O 4.79 5.41 11.04", "O 2.34 0.88 11.02", "O 2.77 3.64 11.02", "O 8.96 3.13 11.01", "O 7.23 9.95 11.01", "O 9.41 5.90 11.00", "O 5.19 8.08 10.98"]}, "run_times": ["r²SCAN+rVV10 relaxation of the starting surface in our DFT code, with other functionals' single points, 2 runs (180 atoms): 586 to 1,087 s each on 16 vCPUs (AMD EPYC, AMD EPYC 9755).", "r²SCAN+rVV10 relaxations of a gas in our DFT code, with other functionals' single points, 3 runs (2 to 4 atoms): 64 to 800 s each on 8 vCPUs (AMD EPYC).", "r²SCAN+rVV10 relaxations with the treatment undone, in our DFT code (180 atoms): 283 s on 16 vCPUs (AMD EPYC 9755).", "HSE06 single points in our DFT code, from r²SCAN+rVV10's states, 2 runs (180 to 188 atoms): 42 to 173 s each on one H100.", "basin hopping on the learned potentials PET-MAD-XS and PET-MAD-S (1.6), 3 runs (188 atoms): 4,150 to 5,257 s each on 16 vCPUs (AMD EPYC, Intel Xeon).", "r²SCAN+rVV10 relaxations of a coverage's candidates in our DFT code, with other functionals' single points (188 atoms): 4,228 s on 16 vCPUs (AMD EPYC 9755).", "relaxations with a learned potential, and not DFT, 4 runs (188 atoms): 1 to 2 s each on one shared H100.", "r²SCAN+rVV10 relaxations of the surfaces that products leave behind, in our DFT code, with other functionals' single points (185 atoms): 2,024 s on 16 vCPUs (Intel Xeon 6975P-C)."]}